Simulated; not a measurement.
{"formula": "WO2F2", "space_group": "Cc", "property": "Bader charges", "method": {"name": "r²SCAN+rVV10, with Bader's analysis of the density", "program": "our DFT code", "known_error": "In our tests on over 100 crystals, our DFT code's and VASP's mean charges of an element differed by 0.01 e in the median, and by about 0.3 e at most, in perchlorates, where our DFT code's match a calculation with all the electrons."}, "notes": ["A Bader charge is not an oxidation state: in a salt it's usually smaller, and in an alloy it also counts how the atoms share the space.", "Our own script averages the atoms' charges, and gives any maximum of the density on a bond between two like atoms of a non-metal or metalloid to those atoms.", "The values leave out spin–orbit coupling.", "The remaining notes are on the crystal's structure and ground state.", "The gap in r²SCAN+rVV10 is typically 20 to 30% too narrow, by our tests."], "structure": {"cell": {"a": 9.165, "b": 3.885, "c": 7.659, "beta": 114.66}, "sites": [["W", "4a", 0, 0.0606, 0], ["O", "4a", 0.0001, 0.0071, 0.2282], ["O", "4a", 0, 0.4917, 0.4801], ["F", "4a", 0.2183, 0.0084, 0.575], ["F", "4a", 0.2818, 0.4904, 0.857]], "relaxed_in": "r²SCAN+rVV10", "starting_structure": "a calculated one from the Open Quantum Materials Database"}, "values": {"mean_charges_e": {"W": 3.26, "O": -1.01, "F": -0.62}, "mean_basin_volumes_Å3": {"W": 8.7, "O": 13.5, "F": 13.2}}, "ground_state": {"method": "r²SCAN+rVV10", "program": "our DFT code", "energy_above_hull_meV_per_atom": 0, "magnetic_order": "none"}, "run_times": {"this_property": ["Our DFT code, r²SCAN+rVV10 single point with Bader charges (10 atoms, 288 k-points): 32 s on 4 vCPUs (AMD EPYC)."]}}